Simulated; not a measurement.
{"formula": "AgNiO2", "space_group": "R-3m", "property": "phonon spectrum", "method": {"name": "harmonic phonons by finite displacements in r²SCAN+U", "program": "Our DFT code for the forces and phonopy 4.13 for the interpolation, with our own scripts for the force constants and sums", "known_error": "In our tests of r²SCAN, 11 of 136 crystals with a measured structure had an imaginary mode, and in 7 crystals whose lowest mode was at 20i to 73i cm⁻¹, VASP's lay within 9 cm⁻¹ of it."}, "notes": ["The force constants are from frozen waves at 8 distinct wavevectors, on a superlattice that is at least 11 Å across.", "The electrons are smeared by 0.15 eV, which weakens any anomaly that comes from the Fermi surface.", "The zone's boundary is listed only where a wave doubles the cell.", "r²SCAN can invent an imaginary mode in a magnetic metal: in our test it gave a stable ferromagnet (hcp Co) a large one, in two programs.", "The k-points can move a metal's low modes far: in our tests a denser mesh raised one by half in one metal, and made a large imaginary one real in another.", "The spectrum is that of this magnetic state, and weak moments that the real metal lacks could hide an instability.", "A negative frequency is an imaginary one.", "Wavevectors q are in the reciprocal axes of the conventional cell.", "The remaining notes are on the crystal's structure and ground state.", "r²SCAN+U can choose the wrong magnetic order, or give one to a crystal that really has none."], "caution": "Some of these results are doubtful; see the notes after them.", "structure": {"cell": {"a": 2.946, "c": 18.313}, "sites": [["Ag", "3a", 0, 0, 0], ["Ni", "3b", 0, 0, 0.5], ["O", "6c", 0, 0, 0.1124]], "relaxed_in": "r²SCAN+U (U = 2.4 eV on Ni)", "starting_structure": "a measured one from the Crystallography Open Database"}, "values": {"has_imaginary_modes": true, "most_imaginary_frequency_cm-1": -64, "most_imaginary_at": "q = (1/4, 0, 1)", "highest_frequency_cm-1": 611, "optical_frequencies_at_gamma_cm-1": [101, 101, 256, 256, 296, 500, 500, 563, 584], "frequencies_at_zone_boundary_cm-1": {"q = (0, 0, 3/2)": [38, 38, 58, 58, 183, 217, 289, 289, 489, 489, 560, 589], "q = (1/2, 0, 1/2)": [46, 113, 144, 198, 218, 237, 274, 355, 462, 487, 516, 570], "q = (0, 1/2, 1)": [92, 131, 139, 153, 186, 222, 253, 363, 450, 476, 498, 611]}, "dispersion_cm-1": {"(ζ, 0, 0)": {"ζ = 0": [0, 0, 0, 101, 101, 256, 256, 296, 500, 500, 563, 584], "ζ = 3/8*": [19, 86, 126, 156, 209, 251, 265, 347, 450, 486, 511, 579], "ζ = 3/4": [-64, 99, 123, 129, 197, 212, 233, 335, 428, 478, 535, 586], "ζ = 9/8*": [35, 63, 65, 114, 140, 238, 248, 320, 453, 491, 549, 592], "ζ = 3/2": [92, 131, 139, 153, 186, 222, 253, 363, 450, 476, 498, 611]}, "(ζ, ζ, 0)": {"ζ = 0": [0, 0, 0, 101, 101, 256, 256, 296, 500, 500, 563, 584], "ζ = 1/6*": [64, 78, 103, 173, 213, 256, 268, 342, 345, 475, 562, 567], "ζ = 1/4": [92, 96, 113, 165, 247, 256, 309, 348, 360, 442, 549, 564], "ζ = 1/3*": [-92, 114, 131, 137, 239, 306, 318, 336, 362, 427, 533, 573], "ζ = 1/2": [92, 131, 139, 153, 186, 222, 253, 363, 450, 476, 498, 611]}, "(0, 0, ζ)": {"ζ = 0": [0, 0, 0, 101, 101, 256, 256, 296, 500, 500, 563, 584], "ζ = 3/8*": [10, 10, 53, 95, 95, 262, 262, 290, 498, 498, 563, 585], "ζ = 3/4*": [20, 20, 82, 82, 104, 271, 273, 273, 494, 494, 561, 587], "ζ = 9/8*": [31, 31, 67, 67, 152, 242, 285, 285, 490, 490, 560, 588], "ζ = 3/2": [38, 38, 58, 58, 183, 217, 289, 289, 489, 489, 560, 589]}}, "density_of_states": {"bin_width_cm-1": 40, "percent_of_modes": [1, 5, 12, 10, 6, 10, 9, 4, 9, 3, 4, 7, 3, 7, 8, 1], "percent_imaginary": 1.7}, "mean_frequency_cm-1": null, "zero_point_energy_meV_per_atom": null, "vibrational_entropy_J_per_K_mol_atoms": null, "isochoric_heat_capacity_J_per_K_mol_atoms": null}, "ground_state": {"method": "r²SCAN+U", "program": "our DFT code", "energy_above_hull_meV_per_atom": 0, "magnetic_order": "ferromagnetic"}, "notes_on_the_results": {"notes": ["The imaginary modes weren't calculated again with more k-points, although too few can make one where the bands are steep.", "There are imaginary modes at 2 of the 8 wavevectors that were calculated. The lowest calculated mode is 64i cm⁻¹ at q = (1/4, 0, 1). It has 53% of its kinetic energy on Ag and 39% on O, and moves the atoms mostly perpendicular to c. O moves furthest. So the crystal, as calculated, would distort at 0 K, unless zero-point motion prevents it. Heat can make such a structure stable, which harmonic phonons can't show. The interpolation between the waves goes down to 92i cm⁻¹, which may be its own error.", "The sums over the modes don't count as values, since they need every mode to be real. With every imaginary mode, which is 1.7% of all, taken as a real one of the same size, the sums over the zone give a mean frequency of 289 cm⁻¹, a zero-point energy of 53.8 meV per atom, and at 298 K an entropy of 24.8 and a heat capacity of 20.6 J/(K·mol of atoms).", "It's calculated as a metal, without LO–TO splitting, so if the real crystal has a gap, the top of each band of modes may be too low.", "The forces are those of its calculated ferromagnetic order at 0 K.", "The dispersion's lines are in the reciprocal axes of the conventional cell, and run from Γ up to the wave that doubles the primitive cell. A point with * is interpolated, which is least sure for the lowest branches, and can make a real mode imaginary. A mode with * that lies below the lowest calculated one may be the interpolation's own error. Here the interpolation may well make the lowest modes too soft.", "The remaining notes are on the crystal's structure and ground state.", "The crystal comes out as a metal with its U, which suits insulators: a U favours moments, and an order of charges or orbitals that would open a gap can be missed."]}, "run_times": {"this_property": ["Our DFT code, r²SCAN+U single point (4 atoms, 3,200 k-points, spin-polarised): 42 s on 4 vCPUs (Intel Xeon).", "Our DFT code, r²SCAN+U single point, 33 runs (spin-polarised): from 23 s (4 atoms, 3,200 k-points) to 7.0 min (16 atoms, 800 k-points) on 16 vCPUs, summing to 63 min.", "phonopy, phonon spectrum and thermal properties from given force constants (4 atoms): 2 s on 4 vCPUs (Intel Xeon).", "phonopy, phonon density of states from given force constants (4 atoms): 2 s on 4 vCPUs (Intel Xeon).", "phonopy, phonon dispersion from given force constants (4 atoms): 2 s on 4 vCPUs (Intel Xeon).", "Together these used 17 vCPU-hours."]}}